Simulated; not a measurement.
{"formula": "Mg2Pd3Sb2", "space_group": "R3m", "property": "relaxed structure and formation energy", "method": {"name": "r²SCAN", "program": "dft", "known_error": "On compounds other than oxides and halides in our tests, it missed measured formation enthalpies by 0.06 eV per atom and volumes by 1.6% on average. Its competing phases and elements may have used any of our builds. Put on one zero, their energies agreed within 0.13 meV per atom in nine of ten, but about one magnetic run in fifty ended in another state."}, "notes": ["A learned potential took the relaxation's first steps, and DFT finished it. No distortion of lower symmetry was looked for, except any that an order of spins or orbitals brings, so the crystal may be unstable against one.", "The values with spin–orbit coupling rest on a further run, with no atom moved. All the others leave it out.", "The hull is built from a list of measured and predicted phases of these elements, in the same method. Most of those were relaxed by a learned potential and then loosely by DFT, which in a few left the potential's cell as it was.", "In our tests the cohesive energies of 22 transition metals missed by 0.4 eV per atom on average, and a compound carries its elements' errors in proportion.", "The states at the Fermi level are averaged over about 0.1 eV.", "A label such as Mg1 counts that element's sites, in the structure's order.", "The formation energy is relative to hcp Mg, fcc Pd (ferromagnetic in r²SCAN, unlike the real metal; the moments lower that metal by about 10 meV per Pd atom) and rhombohedral Sb.", "Our list of phases has no other structure of this formula, so none was compared."], "values": {"formation_energy_eV_per_atom": -0.615, "energy_above_hull_meV_per_atom": 27, "cohesive_energy_eV_per_atom": 3.59, "band_gap_eV": 0.0, "states_at_fermi_level_per_eV_per_atom": 0.39, "unenhanced_sommerfeld_coefficient_mJ_per_K2_per_mol_of_atoms": 0.92, "density_g_per_cm3": 7.74, "volume_Å3_per_atom": 18.75, "magnetic_order": "none", "formation_energy_with_spin_orbit_eV_per_atom": -0.609, "band_gap_with_spin_orbit_eV": 0.0, "states_at_fermi_level_with_spin_orbit_per_eV_per_atom": 0.39, "dimensions_of_bonding": 3, "is_polar": true, "nearest_neighbours_Å": {"Mg–Pd": 2.69, "Pd–Sb": 2.72}, "neighbours": {"Mg1": "5 Pd (1 at 2.69, 3 at 2.82 and 1 at 2.83 Å) and 6 Sb (3 at 3.12 and 3 at 3.22 Å)", "Mg2": "7 Pd (3 at 2.73, 3 at 2.83 and 1 at 2.87 Å) and 3 Sb at 3.15 Å [3 more Sb at 3.32 Å]", "Pd1": "4 Mg (1 at 2.69 and 3 at 2.73 Å), 4 Sb (1 at 2.79 and 3 at 2.81 Å) and 3 Pd at 3.20 Å", "Pd2": "4 Sb (1 at 2.72 and 3 at 2.75 Å), 4 Mg (3 at 2.82 and 1 at 2.87 Å) and 3 Pd at 3.18 Å", "Pd3": "4 Sb (3 at 2.79 and 1 at 2.82 Å), 4 Mg at 2.83 Å and 6 Pd (3 at 3.18 and 3 at 3.20 Å)", "Sb1": "7 Pd (3 at 2.75 and 4 at 2.79 Å) and 3 Mg at 3.22 Å [3 more Mg at 3.32 Å]", "Sb2": "5 Pd (1 at 2.72, 3 at 2.81 and 1 at 2.82 Å) and 6 Mg (3 at 3.12 and 3 at 3.15 Å)"}, "lowest_mixture_of_other_formulas": [{"formula": "MgPdSb", "space_group": "F-43m", "share_of_atoms": 0.643, "formation_energy_eV_per_atom": -0.668, "structure_is_from": "the Materials Project"}, {"formula": "Mg2Pd5Sb", "space_group": "Pbam", "share_of_atoms": 0.286, "formation_energy_eV_per_atom": -0.639, "structure_is_from": "Alexandria"}, {"formula": "PdSb", "space_group": "P6_3/mmc", "share_of_atoms": 0.071, "formation_energy_eV_per_atom": -0.429, "structure_is_from": "the Materials Project"}], "energy_above_that_mixture_meV_per_atom": 27}, "structure": {"cell": {"a": 4.542, "c": 22.038}, "sites": [["Mg", "3a", 0, 0, 0], ["Mg", "3a", 0, 0, 0.4896], ["Pd", "3a", 0, 0, 0.1221], ["Pd", "3a", 0, 0, 0.6198], ["Pd", "3a", 0, 0, 0.8716], ["Sb", "3a", 0, 0, 0.2485], ["Sb", "3a", 0, 0, 0.7434]], "relaxed_in": "r²SCAN", "before_relaxation": {"source": "a calculated one from the Open Quantum Materials Database", "space_group": "R3m", "cell": {"a": 4.563, "c": 22.182}, "sites": [["Mg", "3a", 0, 0, 0], ["Mg", "3a", 0, 0, 0.4898], ["Pd", "3a", 0, 0, 0.1217], ["Pd", "3a", 0, 0, 0.6201], ["Pd", "3a", 0, 0, 0.8712], ["Sb", "3a", 0, 0, 0.2487], ["Sb", "3a", 0, 0, 0.7432]]}}, "notes_on_the_results": {"notes": ["The relaxed crystal is itself among the listed phases, one from OQMD.", "No lower state came from starting with parallel spins."]}, "run_times": {"relaxation_and_ground_state": ["The learned potential PET-MAD, first guess at the structure, which DFT may not use (7 atoms): 11 s on 4 vCPUs (AMD EPYC).", "r²SCAN single point, 5 runs (7 atoms): from 8 s (256 k-points, light settings) to 22 s (864 k-points) on 4 vCPUs (AMD EPYC), summing to 69 s.", "r²SCAN relaxation (7 atoms, 256 k-points, 5 steps): 16 s on 4 vCPUs (AMD EPYC).", "r²SCAN single point with band energies (7 atoms, 392 k-points, bands at 180 k-points): 30 s on 4 vCPUs (AMD EPYC).", "r²SCAN single point with density of states (7 atoms, 196 k-points, 1,568-point k-mesh for the density of states): 21 s on 4 vCPUs (AMD EPYC).", "r²SCAN+SOC single point with density of states (7 atoms, 196 k-points, 1,568-point k-mesh for the density of states): 28 s on 16 vCPUs (AMD EPYC).", "Together these used 17 vCPU-minutes."]}}